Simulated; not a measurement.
{"formula": "Cu4O(PO4)2", "space_group": "Pnma", "property": "effective masses", "method": {"name": "r²SCAN without spin–orbit coupling or phonons, as the bare bands' conductivity masses, averaged over each edge's carriers at 300 K", "program": "The DFT code and BoltzTraP2 26.3.1", "known_error": "We have no test on magnets or on bands as narrow as its electrons' and holes', whose masses depend strongly on the functional, and whose real carriers often hop as small polarons."}, "notes": ["A carrier's mass is the harmonic mean over directions.", "The distance to the next band is the least at one k-point, among the states within 0.1 eV of the edge.", "The masses are averaged over magnetic domains.", "A density-of-states mass is that of one band with both spins which would hold as many carriers.", "The moments are held in their order, which a real crystal may have lost at 300 K. Another order, even of nearly the same energy, can halve or double a heavy mass.", "Values are capped at 50 mₑ. A heavier mass is only rough, and the interpolation's noise can make it far too light.", "Coordinates of k are in the reciprocal axes of the conventional cell.", "The remaining notes are on the crystal's structure and ground state.", "r²SCAN can choose the wrong magnetic order, or give one to a crystal that really has none."], "caution": "Some of these results are doubtful; see the notes after them.", "structure": {"cell": {"a": 8.083, "b": 6.243, "c": 13.493}, "sites": [["Cu", "4c", 0.0688, 0.25, 0.0876], ["Cu", "4c", 0.357, 0.25, 0.9454], ["Cu", "8d", 0.1454, 0.0051, 0.6575], ["P", "4c", 0.1554, 0.25, 0.4175], ["P", "4c", 0.4984, 0.25, 0.6571], ["O", "4c", 0.0909, 0.25, 0.5266], ["O", "4c", 0.0986, 0.25, 0.7439], ["O", "4c", 0.121, 0.25, 0.9296], ["O", "4c", 0.3009, 0.25, 0.0898], ["O", "4c", 0.3405, 0.25, 0.4182], ["O", "8d", 0.0913, 0.0452, 0.3643], ["O", "8d", 0.1106, 0.5484, 0.152]], "relaxed_in": "r²SCAN", "starting_structure": "a calculated one from the Materials Project"}, "values": {"electron_mass_mₑ": 4.0, "electron_masses_by_direction_mₑ": {"along a": 2.5, "along b": 2.8, "along c": "over 50"}, "electron_density_of_states_mass_mₑ": 3.7, "effective_density_of_conduction_states_at_300_K_per_cm3": 1.8e+20, "conduction_bottom_at": "zone-boundary point k = (0.5, 0, 0)", "distance_to_the_next_conduction_band_of_its_spin_eV": 0.05, "distance_to_the_conduction_bottom_of_the_other_spin_eV": 0.0, "hole_mass_mₑ": 9.7, "hole_masses_by_direction_mₑ": {"along a": 3.9, "along b": 35, "along c": 47}, "hole_density_of_states_mass_mₑ": 9.3, "effective_density_of_valence_states_at_300_K_per_cm3": 7.1e+20, "valence_top_at": "near k = (0.07, 0.21, 0.48)", "distance_to_the_next_valence_band_of_its_spin_eV": 0.01, "distance_to_the_valence_top_of_the_other_spin_eV": 0.01}, "ground_state": {"method": "r²SCAN", "program": "dft", "energy_above_hull_meV_per_atom": 7, "magnetic_order": "ferrimagnetic"}, "notes_on_the_results": {"notes": ["Electrons, whose edge lies at the zone-boundary point k = (0.5, 0, 0): 2.54 mₑ along a, 2.81 along b and 2900 along c, with a harmonic mean of 4.00. Their density-of-states mass, that of one band with both spins which would hold as many carriers as all their valleys do, is 3.66 mₑ. At the edge's own wavevector, the next band of its spin lies 0.14 eV higher. Among the states within 0.1 eV of the edge, that vertical distance falls to about 0.05 eV. The other spin's edge lies at about the same level.", "HSE06 puts the valence top at zone-boundary point k = (0, 0.5, 0), so the holes' masses may differ from these.", "The gap of these bands, 1.09 eV, is well under HSE06's, 3.49, but HSE06 can overstate the gaps of such compounds, so either may be the nearer.", "The remaining notes are on the crystal's structure and ground state.", "Its opposed Cu moments are equal, as in an antiferromagnet, and it counts as ferrimagnetic only because the cell that was calculated lacks the symmetry that relates their sites in the structure that is given.", "In its magnetic order, a distortion shifts atoms by up to 0.04 Å, which is averaged out in the structure that is given.", "Without a U, the gap in r²SCAN of a compound with moments on an open d shell can be several times too narrow."]}, "run_times": {"this_property": ["r²SCAN single point with band energies, 8 runs (60 atoms, 72 k-points, spin-polarised): from 2.7 min (bands at 1 k-point) to 12 min (bands at 160 k-points) on 16 vCPUs (AMD EPYC), summing to 65 min.", "BoltzTraP2, band interpolation and Boltzmann transport (60 atoms, 34 bands, 291 irreducible k-points): 7 s on 4 vCPUs (AMD EPYC).", "Together these used 17 vCPU-hours."]}}